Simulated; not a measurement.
{"formula": "Cr3Rh5", "space_group": "Cmmm", "property": "magnetic moments under pressure", "method": {"name": "r²SCAN, from cells of slightly less and more volume with the shape and atoms relaxed, at 0 K", "program": "dft", "known_error": "In our tests of r²SCAN on three strongly magnetic metals, the net moment's fall with pressure was within 12% of the measured one in two of them, but three times too small in YFe₂, and in 29 crystals whose d ln m/d ln V was 1 or more, another meta-GGA found no magnetic order in half, and typically differed by a factor of two in the rest."}, "notes": ["r²SCAN can give V, Cr or Mn moments that are too large, or that the real metal lacks, and may then make it far too soft. In one test, on ten metals in which a third or more of the atoms were of those elements and had at least 1 μB, three bulk moduli were 24 to 43% below the measured ones, and the rest within 18%.", "The remaining notes are on the crystal's structure and ground state.", "r²SCAN puts the magnetic metals Cr, Fe and Co too low in energy beside many of their compounds, so one that has been made can seem unstable, most of all where that element is among its competing phases.", "r²SCAN can give a metal moments that are too large, or that the real one lacks, and can choose the wrong order.", "r²SCAN's large moments on Cr made several metals' volumes over 5% too large in our tests."], "values": {"log_moment_slope_with_log_volume": 1.31, "hydrostatic_bulk_modulus_GPa": 206}, "structure": {"cell": {"a": 7.46, "b": 7.625, "c": 3.822}, "sites": [["Cr", "2a", 0, 0, 0], ["Cr", "4j", 0, 0.2567, 0.5], ["Rh", "2b", 0.5, 0, 0], ["Rh", "4e", 0.25, 0.25, 0], ["Rh", "4h", 0.2452, 0, 0.5]], "relaxed_in": "r²SCAN", "starting_structure": "a calculated one from the Alexandria database"}, "ground_state": {"method": "r²SCAN", "program": "dft", "energy_above_hull_meV_per_atom": 7, "magnetic_order": "ferrimagnetic"}, "notes_on_the_results": {"notes": ["With 2% less and more volume (steps of 0.02 in ln V), and the shape and atoms relaxed, in the same magnetic order, the pressure changes by +4.33 and −3.93 GPa, which is a bulk modulus of 206 GPa. Each 1% of volume changes a by 0.30%, b by 0.35% and c by 0.36%.", "The integral of the spin density's size, which is 1.35 μB per atom, changes by −2.67% when squeezed and by +2.57% when stretched, so d ln m/d ln V is 1.31. The net moment changes by −0.048 and +0.038 μB per formula unit.", "The remaining notes are on the crystal's structure and ground state.", "Another structure of this formula, one built by analogy with a form of V₃Rh₅, in space group Amm2, lies 7 meV per atom below the crystal."]}, "run_times": {"this_property": ["r²SCAN relaxation in a fixed cell, 6 runs (8 atoms, 800 k-points, spin-polarised): from 26 s (1 step) to 58 s (4 steps) on 16 vCPUs (Intel Xeon), summing to 3.9 min."]}}